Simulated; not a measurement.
{"formula": "WMo3S8", "space_group": "P-6m2", "property": "barrier to an ion's migration", "of": {"ion": "S", "charge": -2, "mechanism": "vacancy", "path": "the easiest"}, "method": {"name": "r²SCAN+rVV10 in a supercell, on paths from nudged elastic bands in the learned potential PET-MAD", "program": "The DFT code, with UPET 0.3.1 and ASE 3.30 for the paths", "known_error": "For doubly charged ions in crystals without moments we have compared only four barriers with measurements, which plain r²SCAN missed by 0.1 to 0.3 eV, three of them too low."}, "notes": ["The values leave out spin–orbit coupling."], "caution": "Some of these results are doubtful; see the notes after them.", "structure": {"cell": {"a": 3.172, "c": 24.897}, "sites": [["W", "1a", 0, 0, 0], ["Mo", "1b", 0, 0, 0.5], ["Mo", "2h", "1/3", "2/3", 0.2503], ["S", "2g", 0, 0, 0.1878], ["S", "2g", 0, 0, 0.3128], ["S", "2h", "1/3", "2/3", 0.0627], ["S", "2h", "1/3", "2/3", 0.4375]], "relaxed_in": "r²SCAN+rVV10", "starting_structure": "a calculated one from the Alexandria database"}, "values": {"barrier_eV": null}, "ground_state": {"method": "r²SCAN+rVV10", "program": "dft", "energy_above_hull_meV_per_atom": 0, "magnetic_order": "none"}, "notes_on_the_results": {"notes": ["No barrier is given, since with the charge of S as a simple ion, the vacancy's supercell has an empty level that is no higher than the top of the crystal's valence band, so the vacancy wouldn't keep that charge in r²SCAN+rVV10.", "The search ran in the learned potential PET-MAD, in a supercell of 108 atoms that repeats every 9.5 Å, with the crystal's lattice held. The vacancy is made by removing S²⁻, against a uniform background charge.", "As the potential relaxes it, without DFT, the vacancy is lowest at S4. It is 0.01 eV higher at S2, 0.02 eV higher at S1 and 0.54 eV higher at S3. In r²SCAN+rVV10, with the potential's correction for the cell's size, S4 is the lowest, and S2 is as low and S1 is 0.01 eV higher.", "Energies are counted from the vacancy's lowest form, and the potential's values, with the same correction for the cell's size, are in brackets. Those values and all of the potential's other figures below come from structures that the potential relaxed and DFT didn't. The vacancy's hop calculated in r²SCAN+rVV10 is one from S4 to S4, of 3.17 Å along a, with its saddle at 2.17 eV (1.95).", "The potential's own energies, on structures that it relaxed and DFT didn't, give 1.95 eV. Taken as they stand, DFT's give a path in the ab plane at 2.17 eV, which includes 0.00 eV for the cell's size, from structures that the potential relaxed and DFT didn't. That figure fails a check, so it may be far off, and doesn't count as a value.", "In the supercell the potential has 1.95 eV for the saddle that limits its own easiest path, and on the same structures, with no atom moved, a second potential, PET-OMat, has 1.90 eV.", "The remaining notes are on the crystal's structure and ground state.", "The crystal's relaxation began in space group P3m1 with 12 atoms in the primitive cell, and ended within 0.03 Å of the higher symmetry of space group P-6m2.", "At its size, the gap in r²SCAN+rVV10 is typically 20 to 40% too narrow, by our tests, and can be under half the real one."]}, "run_times": {"this_property": ["The learned potential PET-MAD, relaxations and nudged elastic bands for a vacancy's hops, then single points of the smaller cell in PET-OMat (107 atoms, at least 9 paths, minima and saddles relaxed again with 323 atoms): 14 min on 16 vCPUs (Intel Xeon).", "The learned potential PET-MAD, finite-difference Hessian to precondition DFT's steps, 4 runs (107 atoms): 77 to 85 s each on 4 vCPUs (Intel Xeon), summing to 5.4 min.", "r²SCAN+rVV10 single point, 10 runs (107 atoms, 1 k-point, charged cell): 17 to 35 s each on 16 vCPUs (AMD EPYC), summing to 3.9 min.", "Together these used 5.2 vCPU-hours."]}}